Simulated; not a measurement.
{"formula": "YPt2B", "space_group": "P6_222", "property": "surface energy and work function", "of": {"face": "(1 0 -1 0)", "termination": "half a plane of YB, with 2 Pt at 0.70 Å beneath it as cut"}, "method": {"name": "r²SCAN on a slab", "program": "dft", "known_error": "In our r²SCAN tests, work functions were 0.2 eV too low on average and up to 0.7 (37 faces of 16 crystals), and five elements' mean surface energies within 21% of measurement; compounds' are untested."}, "notes": ["The surface stress is rough: in our test on one face of a metal, it went from 0.8 to 1.9 N/m with the mesh and the thickness.", "The cut leaves half of one plane on each side, and a face that ends in a whole plane can have very different values.", "The cut breaks 21.2 Y–Pt (3.01 to 3.20 Å), 11.8 Pt–Pt (2.81 to 3.00 Å), 9.4 Y–B (2.97 Å) and 4.7 Pt–B (2.08 Å) bonds per nm², for the two new faces together.", "The slab is bare and stoichiometric. A learned potential (PET-OMat) chose its cut and starting positions, from which r²SCAN relaxed it. A reconstruction may have been missed, and no other thickness was tried.", "The values leave out spin–orbit coupling."], "values": {"surface_energy_J_per_m2": 1.95, "work_function_eV": 4.07, "tensile_surface_stress_averaged_over_directions_N_per_m": 1.6, "outer_atoms_move_out_from_slab_middle_A": {"Y": -0.24, "B": -0.18}}, "structure": {"cell": {"a": 5.322, "c": 7.963}, "sites": [["Y", "3c", 0.5, 0, 0], ["Pt", "6i", 0.1525, 0.305, 0], ["B", "3d", 0.5, 0, 0.5]], "relaxed_in": "r²SCAN", "starting_structure": "a calculated one from the Materials Project", "slab": {"atoms": 72, "thickness_A": 13.8, "surface_cell": {"a": 7.96, "b": 10.64, "gamma": 90.0}}}, "ground_state": {"method": "r²SCAN", "program": "dft", "energy_above_hull_meV_per_atom": 0, "magnetic_order": "none"}, "notes_on_the_results": {"notes": ["Another cut of this face gives 1.88 J/m², as the mean of its two sides.", "Another cut of this face gives 1.83 J/m², as the mean of its two sides."]}, "run_times": {"this_property": ["The learned potential PET-OMat, first guess at the structure, which DFT may not use (12 atoms): 8 s on 4 vCPUs (AMD EPYC).", "The learned potential PET-OMat, screening and relaxations of candidate slabs, 4 runs (at most 112 atoms): from 44 s (1 face) to 2.4 min (13 faces) on 16 vCPUs, summing to 5.8 min.", "r²SCAN relaxation in a fixed cell, 5 runs (cell with vacuum): from 66 s (36 atoms, 28 k-points, 5 steps) to 2.7 min (72 atoms, 16 k-points, 7 steps) on 16 vCPUs, summing to 9.7 min.", "r²SCAN single point, 7 runs: from 21 s (12 atoms, 1,089 k-points) to 7.9 min (72 atoms, 42 k-points, cell with vacuum) on 16 vCPUs, summing to 20 min.", "r²SCAN single point (12 atoms, 1,122 k-points): 5.2 min on 4 vCPUs (Intel Xeon Platinum 8488C).", "r²SCAN relaxation in a fixed cell, 2 runs (cell with vacuum, 5 steps): 82 s (48 atoms, 28 k-points) and 3.5 min (72 atoms, 14 k-points) on 16 vCPUs (AMD EPYC).", "r²SCAN single point, 2 runs: 7 s (72 atoms, 33 k-points, cell with vacuum) and 8 s (24 atoms, 561 k-points) on one H100 GPU.", "r²SCAN single point, 3 runs: from 3.6 min (48 atoms, 66 k-points, cell with vacuum) to 6.2 min (24 atoms, 594 k-points) on 4 vCPUs, summing to 14 min.", "r²SCAN single point (12 atoms, 1,155 k-points): 71 s on 16 vCPUs (Intel Xeon).", "Together these used 12 vCPU-hours and 15 s of an H100.", "These runs were for 7 cuts of its faces together."]}}